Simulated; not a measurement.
{"formula": "KSr2Cd2Sb3", "space_group": "Pnma", "property": "band gap", "method": {"name": "HSE06, without phonons or spin–orbit coupling, but for the values that name the coupling", "program": "dft", "known_error": "In our tests on 27 semiconductors to which it gave under 1 eV, HSE06 missed the measured gap by 0.2 eV on average."}, "notes": ["The change that spin–orbit coupling makes to the gap is from HSE06 made self-consistent with it.", "In our tests on 16 gaps under 4 eV, HSE06 with the coupling was 0.2 eV narrower than measured on average, and it can be 1 eV narrower in an ionic crystal.", "The remaining notes are on the crystal's structure and ground state.", "The ground state's band edges weren't searched for again with spin–orbit coupling, so its gap with that may be too wide. The ground state's two gaps alone don't show whether spin–orbit coupling has inverted the bands."], "values": {"band_gap_eV": 0.66, "gap_type": "direct", "valence_top_at": "Γ", "conduction_bottom_at": "Γ", "least_direct_gap_eV": 0.66, "band_gap_with_spin_orbit_eV": 0.45, "least_direct_gap_with_spin_orbit_eV": 0.45}, "structure": {"cell": {"a": 12.703, "b": 4.841, "c": 16.355}, "sites": [["K", "4c", 0.0923, 0.25, 0.0481], ["Sr", "4c", 0.1344, 0.25, 0.7823], ["Sr", "4c", 0.399, 0.25, 0.9251], ["Cd", "4c", 0.1308, 0.25, 0.2821], ["Cd", "4c", 0.1994, 0.25, 0.5779], ["Sb", "4c", 0.29, 0.25, 0.416], ["Sb", "4c", 0.3758, 0.25, 0.6928], ["Sb", "4c", 0.4202, 0.25, 0.1287]], "relaxed_in": "r²SCAN+rVV10", "starting_structure": "a calculated one from the Materials Project"}, "ground_state": {"method": "r²SCAN+rVV10", "program": "dft", "energy_above_hull_meV_per_atom": 0, "band_gap_eV": 0.45, "band_gap_with_spin_orbit_eV": 0.27, "magnetic_order": "none"}, "run_times": {"this_property": ["HSE06 single point with band energies, 2 runs (32 atoms): 44 s (10 k-points, bands at 2 k-points) and 49 s (6 k-points, bands at 3 k-points) on 32 vCPUs.", "HSE06+SOC single point (32 atoms, 10 k-points): 4.2 min on 32 vCPUs (AMD EPYC).", "HSE06+SOC single point with band energies (32 atoms, 10 k-points, bands at 5 k-points): 8.4 min on 32 vCPUs (AMD EPYC).", "Together these used 7.6 vCPU-hours."]}}